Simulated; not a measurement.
{"formula": "C10H12N2O3S", "space_group": "P-1", "property": "relaxed structure and formation energy", "method": {"name": "r²SCAN+rVV10", "program": "dft", "known_error": "On molecular and organic crystals with hydrogen in our tests, none with a Hubbard U, it put 14 formation energies 0.1 eV per atom below their measured enthalpies, and made volumes 5% too small, on average. Its competing phases and elements may have used any of our builds. Put on one zero, their energies agreed within 0.13 meV per atom in nine of ten, but about one magnetic run in fifty ended in another state."}, "notes": ["The hull is built from a list of measured and predicted phases of these elements, in the same method. Most of those were relaxed by a learned potential and then loosely by DFT, which in a few left the potential's cell as it was.", "The formation energy leaves out zero-point energy, which matters with so much hydrogen, and in our tests those of compounds rich in N–H bonds lay 0.06 to 0.19 eV per atom below their measured enthalpies.", "The cohesive energy is relative to free atoms, and not to free molecules.", "An organic compound can lie far above the hull and still keep, since its bonds change only over high barriers.", "The groups are judged by their atoms' distances, and leave out bonds to metals.", "A label such as C1 counts that element's sites, in the structure's order.", "The formation energy is relative to graphite, H₂ molecules, O₂ molecules, N₂ molecules and orthorhombic S₈.", "Our list of phases has no other structure of this formula, so none was compared.", "In a crystal of molecules, the gap in r²SCAN+rVV10 was typically 35 to 45% narrower than by G₀W₀ in our tests."], "values": {"formation_energy_eV_per_atom": -0.163, "energy_above_hull_meV_per_atom": 301, "cohesive_energy_eV_per_atom": 4.67, "band_gap_eV": 2.09, "gap_is_direct": false, "least_direct_gap_eV": 2.12, "density_g_per_cm3": 1.48, "volume_Å3_per_atom": 9.63, "magnetic_order": "none", "covalent_groups_of_non_metals_per_formula_unit": {"C10H12N2O3S": 1}, "dimensions_of_bonding": 0, "is_polar": false, "nearest_neighbours_Å": {"H–N": 1.02, "C–H": 1.08, "O–N": 1.23, "C–O": 1.31, "C–N": 1.35, "C–S": 1.67}, "neighbours": {"C1, C2, C4 and C6": "1 H at 1.08 Å and 2 C at 1.37 to 1.41 Å (C–C–C 119 to 121°)", "C3 and C5": "1 N at 1.39 to 1.44 Å and 2 C at 1.39 to 1.41 Å", "C7 and C8": "3 H at 1.09 Å and 1 C at 1.51 Å", "C9": "1 H at 1.09 Å, 1 O at 1.48 Å and 2 C at 1.51 Å", "C10": "1 O at 1.31 Å, 1 N at 1.35 Å (O–C–N 114°) and 1 S at 1.67 Å", "H1, H2, H3, H4, H5, H6, H7, H8, H9, H10 and H12": "1 C at 1.08 to 1.09 Å", "H11": "1 N at 1.02 Å, facing 1 S at 2.47 Å (N–H···S 159°)", "O1": "2 C at 1.31 and 1.48 Å (120° apart)", "O2 and O3": "1 N at 1.23 Å", "N1": "1 H at 1.02 Å and 2 C at 1.35 and 1.39 Å (C–N–C 133°)", "N2": "2 O at 1.23 Å (123° apart) and 1 C at 1.44 Å", "S": "1 C at 1.67 Å"}, "lowest_mixture_of_other_formulas": [{"formula": "C", "share_of_atoms": 0.345}, {"formula": "(NH4)2S", "space_group": "Fm-3m", "share_of_atoms": 0.229, "formation_energy_eV_per_atom": -0.377, "structure_is_from": "OQMD"}, {"formula": "(NH4)2CO3·H2O", "space_group": "Pnma", "share_of_atoms": 0.202, "formation_energy_eV_per_atom": -0.855, "structure_is_from": "OQMD"}, {"formula": "H2O", "space_group": "R-3", "share_of_atoms": 0.179, "formation_energy_eV_per_atom": -1.067, "structure_is_from": "the Materials Project"}, {"formula": "(NH4)2S5", "space_group": "P2_1/c", "share_of_atoms": 0.045, "formation_energy_eV_per_atom": -0.3, "structure_is_from": "the Materials Project"}], "energy_above_that_mixture_meV_per_atom": 301}, "structure": {"cell": {"a": 7.26, "b": 8.098, "c": 10.052, "alpha": 111.27, "beta": 97.34, "gamma": 95.85}, "sites": [["C", "2i", 0.0319, 0.236, 0.1898], ["C", "2i", 0.0337, 0.2431, 0.9132], ["C", "2i", 0.1186, 0.7092, 0.0157], ["C", "2i", 0.1159, 0.7117, 0.8763], ["C", "2i", 0.1822, 0.1902, 0.1182], ["C", "2i", 0.1846, 0.1944, 0.9814], ["C", "2i", 0.2137, 0.9148, 0.5393], ["C", "2i", 0.2747, 0.5999, 0.4871], ["C", "2i", 0.3136, 0.7671, 0.4552], ["C", "2i", 0.3486, 0.6639, 0.2038], ["H", "2i", 0.0329, 0.2293, 0.2952], ["H", "2i", 0.0354, 0.2449, 0.8066], ["H", "2i", 0.0624, 0.8678, 0.5189], ["H", "2i", 0.1232, 0.5543, 0.4671], ["H", "2i", 0.2353, 0.6777, 0.8233], ["H", "2i", 0.2682, 0.9551, 0.6548], ["H", "2i", 0.2377, 0.0316, 0.5106], ["H", "2i", 0.3036, 0.1581, 0.9284], ["H", "2i", 0.3306, 0.6314, 0.6011], ["H", "2i", 0.342, 0.4918, 0.422], ["H", "2i", 0.3598, 0.6, -0.0054], ["H", "2i", 0.4644, 0.8125, 0.4731], ["O", "2i", 0.2419, 0.7269, 0.3008], ["O", "2i", 0.3191, 0.1092, 0.2998], ["O", "2i", 0.482, 0.1211, 0.1363], ["N", "2i", 0.2781, 0.6556, 0.0697], ["N", "2i", 0.3378, 0.1367, 0.1889], ["S", "2i", 0.4439, 0.402, 0.7669]], "relaxed_in": "r²SCAN+rVV10", "before_relaxation": {"source": "a measured one from the Crystallography Open Database", "space_group": "P-1", "cell": {"a": 7.42, "b": 8.321, "c": 10.099, "alpha": 111.41, "beta": 97.88, "gamma": 94.13}, "sites": [["C", "2i", 0.0249, 0.2232, 0.182], ["C", "2i", 0.0289, 0.2562, 0.9165], ["C", "2i", 0.1242, 0.7101, 0.0165], ["C", "2i", 0.124, 0.7261, 0.8838], ["C", "2i", 0.1743, 0.1909, 0.1142], ["C", "2i", 0.1797, 0.2063, 0.9826], ["C", "2i", 0.2226, 0.9141, 0.5385], ["C", "2i", 0.2626, 0.5986, 0.4801], ["C", "2i", 0.3146, 0.7614, 0.4537], ["C", "2i", 0.3532, 0.6629, 0.2037], ["H", "2i", 0.024, 0.2111, 0.2719], ["H", "2i", 0.0301, 0.2672, 0.8263], ["H", "2i", 0.0891, 0.8852, 0.5088], ["H", "2i", 0.13, 0.5627, 0.4494], ["H", "2i", 0.2279, 0.7018, 0.8379], ["H", "2i", 0.2557, 0.9388, 0.6419], ["H", "2i", 0.2637, 0.0168, 0.5193], ["H", "2i", 0.285, 0.1832, 0.9382], ["H", "2i", 0.2962, 0.6218, 0.5833], ["H", "2i", 0.328, 0.5054, 0.4248], ["H", "2i", 0.3503, 0.6049, 0.0042], ["H", "2i", 0.4509, 0.7935, 0.4777], ["O", "2i", 0.2493, 0.7303, 0.3002], ["O", "2i", 0.3181, 0.1108, 0.2947], ["O", "2i", 0.4727, 0.1238, 0.1315], ["N", "2i", 0.2838, 0.6543, 0.0701], ["N", "2i", 0.333, 0.138, 0.1846], ["S", "2i", 0.4447, 0.4074, 0.7659]]}}, "measured": ["Measured at 98 K: a = 7.420 Å, b = 8.321 Å, c = 10.099 Å, α = 111.41°, β = 97.88° and γ = 94.13° (Ellis et al., Acta Crystallographica E, 2008; COD 2217229). The relaxed volume is 5.4% smaller. In the measured cell, the relaxed fractional coordinates put every atom but H within 0.13 Å of its measured place, and every H within 0.29 Å. A measured place of H is often rough, above all where it was found with X-rays, which hardly see H and put it too near the atom that it is bonded to."], "notes_on_the_results": {"notes": ["DFT reaches this structure both by itself and after a learned potential has taken the relaxation's first steps. No distortion of lower symmetry was looked for, except any that an order of spins or orbitals brings, so the crystal may be unstable against one.", "Its volume ends 5% smaller than in the measured structure from which it began. The calculation leaves out thermal and zero-point expansion.", "The strongest bonds, judged by their lengths, form separate C₁₀H₁₂O₃N₂S groups, and the shortest contact between those is H–H at 2.19 Å. Between atoms other than H it is O–O at 2.79 Å.", "No moments survive from a start with parallel spins.", "The band gap is indirect, from a point near k = (0.24, −0.07, 0.08) to the zone-boundary point k = (0, 0.5, −0.5). The least direct gap lies at a point near k = (0.02, −0.07, 0.22). Here k is in the reciprocal axes of the conventional cell."]}, "run_times": {"relaxation_and_ground_state": ["The learned potential PET-MAD, first guess at the structure, which DFT may not use (56 atoms): 56 s on 4 vCPUs (AMD EPYC).", "r²SCAN+rVV10 single point, 2 runs (56 atoms, 18 k-points, spin-polarised): 10 to 16 s each on 16 vCPUs.", "r²SCAN+rVV10 relaxation, 5 runs (56 atoms): from 9 s (12 k-points, 6 steps) to 32 s (18 k-points, 18 steps) on 16 vCPUs, summing to 94 s.", "r²SCAN+rVV10 single point with band energies, 2 runs (56 atoms, 24 k-points): 19 s (bands at 85 k-points) and 70 s (bands at 31 k-points) on 16 vCPUs.", "Together these used 59 vCPU-minutes."]}}